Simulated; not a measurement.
{"formula": "Ag3Al2F9", "space_group": "R-3c", "property": "spin–orbit splittings at the band edges", "method": {"name": "r²SCAN with spin–orbit coupling", "program": "dft", "known_error": "In our tests on 11 semiconductors with no atom heavier than tellurium, r²SCAN's split-off energies were typically 5% under the measured ones (in Carrier and Wei, arXiv:cond-mat/0403409), while its gaps are usually too narrow, and its spin splittings have had only one test against measurement (Sakano et al., arXiv:1205.3005)."}, "notes": ["The bands, and so the gap, were made self-consistent with spin–orbit coupling, with no atom moved.", "The crystal has an inversion, which with time reversal keeps every level twofold, so no band's spins are split.", "Coordinates of k are in the reciprocal axes of the conventional cell.", "The remaining notes are on the crystal's structure and ground state.", "r²SCAN puts Cu's and Ag's filled d levels too high, so such a compound's gap is typically 1 to 2 eV too narrow, and can close."], "values": {"r²SCAN_gap_without_the_coupling_eV": 2.9, "r²SCAN_gap_with_the_coupling_eV": 2.76, "valence_top_at": "near k = (0, 0.5, 0.25)", "conduction_bottom_at": "Γ", "valence_spin_splitting_meV": 0, "valence_spin_splitting_coefficient_α_eV_Å": 0, "conduction_spin_splitting_meV": 0, "conduction_spin_splitting_coefficient_α_eV_Å": 0}, "structure": {"cell": {"a": 9.382, "c": 13.345}, "sites": [["Ag", "18e", 0.3454, 0, 0.25], ["Al", "12c", 0, 0, 0.1502], ["F", "18e", 0.855, 0, 0.25], ["F", "36f", 0.0056, 0.1676, 0.4091]], "relaxed_in": "r²SCAN", "starting_structure": "a calculated one from the Alexandria database"}, "ground_state": {"method": "r²SCAN", "program": "dft", "energy_above_hull_meV_per_atom": 90, "magnetic_order": "none"}, "notes_on_the_results": {"notes": ["Without the coupling, neither edge is a threefold level that lies clear of the other bands, so no split-off energy is given."]}, "run_times": {"this_property": ["r²SCAN+SOC single point with band energies (28 atoms, 32 k-points, with a search for the band edges over many further k-points): 17 s on 16 vCPUs (AMD EPYC)."]}}